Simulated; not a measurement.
{"formula": "C14H12N2O", "space_group": "P-1", "property": "spin–orbit splittings at the band edges", "method": {"name": "r²SCAN with spin–orbit coupling", "program": "dft", "known_error": "In our tests on 11 semiconductors with no atom heavier than tellurium, r²SCAN's split-off energies were typically 5% under the measured ones (in Carrier and Wei, arXiv:cond-mat/0403409), while its gaps are usually too narrow, and its spin splittings have had only one test against measurement (Sakano et al., arXiv:1205.3005)."}, "notes": ["The bands, and so the gap, were made self-consistent with spin–orbit coupling, with no atom moved.", "The crystal has an inversion, which with time reversal keeps every level twofold, so no band's spins are split.", "The remaining notes are on the crystal's structure and ground state.", "In a crystal of molecules, the gap in r²SCAN+rVV10 was typically 35 to 45% narrower than by G₀W₀ in our tests."], "values": {"r²SCAN_gap_without_the_coupling_eV": 3.07, "r²SCAN_gap_with_the_coupling_eV": 3.07, "valence_top_at": "Γ", "conduction_bottom_at": "Γ", "valence_spin_splitting_meV": 0, "valence_spin_splitting_coefficient_α_eV_Å": 0, "conduction_spin_splitting_meV": 0, "conduction_spin_splitting_coefficient_α_eV_Å": 0}, "structure": {"cell": {"a": 6.824, "b": 9.072, "c": 9.229, "alpha": 84.3, "beta": 78.04, "gamma": 69.56}, "sites": [["C", "2i", -0.0225, 0.3308, 0.141], ["C", "2i", 0.0105, 0.1701, 0.0906], ["C", "2i", 0.1111, 0.6277, 0.7033], ["C", "2i", 0.184, 0.4686, 0.6632], ["C", "2i", 0.1997, 0.2098, 0.1056], ["C", "2i", 0.1981, 0.7002, 0.4553], ["C", "2i", 0.2074, 0.8225, 0.3495], ["C", "2i", 0.2622, 0.4304, 0.5169], ["C", "2i", 0.2757, 0.2208, 0.6537], ["C", "2i", 0.2752, 0.5425, 0.4031], ["C", "2i", 0.2883, 0.7901, 0.2024], ["C", "2i", 0.3342, 0.0496, 0.6811], ["C", "2i", 0.3542, 0.5124, 0.2516], ["C", "2i", 0.3604, 0.6352, 0.1529], ["H", "2i", 0.0151, 0.8352, 0.0203], ["H", "2i", 0.0621, 0.5724, 0.9384], ["H", "2i", 0.0399, 0.908, 0.8258], ["H", "2i", 0.1477, 0.9426, 0.3873], ["H", "2i", 0.2474, -0.0016, 0.6254], ["H", "2i", 0.2736, 0.1602, 0.2007], ["H", "2i", 0.2998, 0.0261, 0.7999], ["H", "2i", 0.3013, 0.232, 0.0053], ["H", "2i", 0.2962, 0.8854, 0.1232], ["H", "2i", 0.4095, 0.3922, 0.2154], ["H", "2i", 0.4197, 0.6142, 0.0359], ["H", "2i", 0.5037, 0.9919, 0.6397], ["O", "2i", 0.3211, 0.2717, 0.5083], ["N", "2i", 0.1191, 0.7388, 0.6003], ["N", "2i", 0.1942, 0.332, 0.7482]], "relaxed_in": "r²SCAN+rVV10", "starting_structure": "a measured one from the Crystallography Open Database"}, "ground_state": {"method": "r²SCAN+rVV10", "program": "dft", "energy_above_hull_meV_per_atom": 208, "magnetic_order": "none"}, "notes_on_the_results": {"notes": ["Without the coupling, neither edge is a threefold level that lies clear of the other bands, so no split-off energy is given.", "The remaining notes are on the crystal's structure and ground state.", "Its volume ends 9% smaller than in the measured structure from which it began. The calculation leaves out thermal and zero-point expansion."]}, "run_times": {"this_property": ["r²SCAN single point, 2 runs (58 atoms): 15 s (24 k-points) and 27 s (90 k-points) on 16 vCPUs (Intel Xeon).", "r²SCAN single point with band energies, 2 runs (58 atoms, 24 k-points): 15 s (bands at 7 k-points) and 40 s (bands at 92 k-points) on 16 vCPUs (Intel Xeon).", "r²SCAN+SOC single point with band energies (58 atoms, 24 k-points, with a search for the band edges over many further k-points): 29 s on 16 vCPUs (Intel Xeon).", "Together these used 34 vCPU-minutes."]}}